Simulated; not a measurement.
{"formula": "Sr2ThS4", "space_group": "Pbam", "property": "electric field gradients and quadrupole couplings", "method": {"name": "r²SCAN+rVV10", "program": "dft", "known_error": "In our tests on 74 crystals, 83 quadrupole couplings of various elements lay typically 10% from the measured ones, and within 25% four times in five, though small ones can be far off."}, "notes": ["The gradients are for atoms at rest. Vzz is the tensor's principal value of largest size. A coupling is the size of eQVzz/h, for the isotope's tabulated quadrupole moment Q (Stone, IAEA, INDC(NDS)-0833, 2021). A site's number counts its element's sites in the structure's order.", "Spin–orbit coupling is left out, which can move the gradients at and beside Th. In our tests it moved some heavy elements' by next to nothing, and Bi's in Bi₂Se₃ by over half.", "We haven't compared a gradient at Th with measurement, so the known error doesn't cover it.", "The remaining notes are on the crystal's structure and ground state.", "The gap in r²SCAN+rVV10 is typically 20 to 30% too narrow, by our tests."], "values": {"sites": {"Sr": {"Vzz_1e21_V_per_m2": 3.78, "asymmetry": 0.67, "isotope": "87Sr", "quadrupole_coupling_size_MHz": 27.9, "highest_NQR_line_MHz": 4.48}, "Th": {"Vzz_1e21_V_per_m2": 23.2, "asymmetry": 0.61, "isotope": "229Th", "quadrupole_coupling_size_MHz": 1746, "highest_NQR_line_MHz": 493}, "S1": {"Vzz_1e21_V_per_m2": 1.36, "asymmetry": 0.1, "Vzz_axis": "at 76° to its shortest bond (to Th)", "isotope": "33S", "quadrupole_coupling_size_MHz": 2.27, "highest_NQR_line_MHz": 1.14}, "S2": {"Vzz_1e21_V_per_m2": -2.47, "asymmetry": 0.04, "Vzz_axis": "towards a neighbouring Th", "isotope": "33S", "quadrupole_coupling_size_MHz": 4.14, "highest_NQR_line_MHz": 2.07}}}, "structure": {"cell": {"a": 7.37, "b": 12.213, "c": 4.275}, "sites": [["Sr", "4g", 0.0821, 0.3162, 0], ["Th", "2b", 0, 0, 0.5], ["S", "4g", 0.2378, 0.046, 0], ["S", "4h", 0.1383, 0.7918, 0.5]], "relaxed_in": "r²SCAN+rVV10", "starting_structure": "a calculated one from the Alexandria database"}, "ground_state": {"method": "r²SCAN+rVV10", "program": "dft", "energy_above_hull_meV_per_atom": 37, "magnetic_order": "none"}, "notes_on_the_results": {"notes": ["By Löwdin's projections, S1's p orbital along the axis of Vzz holds 1.59 electrons, and the two across it 1.57 each on average; S2's p orbital along the axis of Vzz holds 1.58 electrons, and the two across it 1.60 each on average. These counts move charge from anions to cations, so they compare only between sites with like neighbours, and to about 0.03 electron. In our tests an imbalance of under 0.2 electron followed the gradient poorly."]}, "run_times": {"this_property": ["r²SCAN+rVV10 single point with electric field gradients (14 atoms, 135 k-points): 13 s on 16 vCPUs (Intel Xeon).", "r²SCAN+rVV10 single point (14 atoms, 135 k-points): 19 s on 16 vCPUs (Intel Xeon).", "Together these used 8.5 vCPU-minutes."]}}